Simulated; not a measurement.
{"formula": "WMo2S6", "space_group": "P3m1", "property": "refractive index and optical absorption", "method": {"name": "r²SCAN+rVV10 by independent particles, moved to HSE06's gap, without excitons, local fields, phonons or spin–orbit coupling", "program": "dft", "known_error": "In our tests on 54 crystals with direct gaps over 1.2 eV, it missed the refractive index measured below the gap by 3% on average, while Abbe numbers were about a quarter too high, and absorption near the edge was often only half the measured."}, "notes": ["Local fields would lower the index and the absorption most for light polarised perpendicular to its layers. In our tests on four layered semiconductors, that index less the one within the layers was 0.2 to 0.6 too high, so a large birefringence may be half the real one, and a small one many times too small or of the wrong sign. If p, d or f levels of W form a band edge, spin–orbit coupling mixes them, which can brighten a weak or forbidden transition, though not one that parity forbids, and can shrink the spread between polarisations.", "The onsets share the error of HSE06's gap. In our tests on 150 semiconductors to which it gave 1 to 4 eV, HSE06 missed the measured gap by 0.3 eV on average, and was up to about 1 eV too narrow in ionic ones."], "caution": "Some of these results are doubtful; see the notes after them.", "values": {"refractive_index_at_long_wavelengths": 3.35, "electronic_permittivity": 11.2, "refractive_index_at_589_nm": 4.22, "refractive_index_at_589_nm_by_polarisation": {"across c": 4.71, "along c": 3.0}, "birefringence_at_long_wavelengths": 0.78, "birefringence_at_589_nm": 1.709, "abbe_number": null, "onset_of_direct_absorption_at_1_per_μm_eV": 2.09, "onset_above_band_gap_eV": 0.63, "onset_of_direct_absorption_at_10_per_μm_eV": 2.27, "direct_absorption_at_589_nm_per_μm": 1.7, "efficiency_of_an_ideal_solar_cell_0.5_μm_thick_by_direct_absorption_percent": 14.1}, "structure": {"cell": {"a": 3.171, "c": 19.266}, "sites": [["W", "1a", 0, 0, 0], ["Mo", "1a", 0, 0, 0.3538], ["Mo", "1b", "1/3", "2/3", 0.6765], ["S", "1a", 0, 0, 0.5958], ["S", "1a", 0, 0, 0.7573], ["S", "1b", "1/3", "2/3", 0.0811], ["S", "1b", "1/3", "2/3", 0.273], ["S", "1b", "1/3", "2/3", 0.4346], ["S", "1b", "1/3", "2/3", 0.9189]], "relaxed_in": "r²SCAN+rVV10", "starting_structure": "a calculated one from the Alexandria database"}, "ground_state": {"method": "r²SCAN+rVV10", "program": "dft", "energy_above_hull_meV_per_atom": 8, "magnetic_order": "none"}, "notes_on_the_results": {"notes": ["Every transition is moved up by 0.32 eV, which makes the least direct gap 1.92 eV, as in HSE06. The band gap in HSE06 is 1.47 eV, and without phonons nothing is absorbed between the two.", "The transition across r²SCAN+rVV10's least direct gap, at H, is weak: its Kane energy 2|p|²/m is 0.13 eV, as a mean over polarisations (0.19 across c and 0.00 along c). That is summed over the 2 transitions within about 0.03 eV of the lowest. The first transition at that point whose mean Kane energy is 1 eV or more lies 0.21 eV higher.", "Some polarisation reaches 1 per μm at 2.09 eV, and at 2.75 eV all of them do, a spread of 0.67 eV. By axis, it is first reached at 2.09 eV across c and 2.75 eV along c.", "Up to 9 eV, the mean ε₂, smoothed, has peaks of 18 at 3.4 eV and 13 at 6.3 eV.", "Light of 589 nm lies above the direct gap, so the index there is the real part of a complex one, which we haven't tested and which can change fast with the wavelength. The mean index rises by 0.3197 from 656 to 486 nm, for an Abbe number of 10.1, which doesn't count, since the crystal absorbs at or near those wavelengths.", "Sunlight (AM1.5G) offers 30.1 mA/cm² above the band gap of 1.47 eV, of which a film 500 nm thick on a mirror, with no reflection at its front, absorbs 13.3 by direct transitions. With only the radiative loss of a perfect absorber with that gap, a film's efficiency would be 14.1%. With so indirect a gap a real film also absorbs with a phonon's help, as silicon does, and could be far more efficient.", "Spin–orbit coupling, which is left out, narrows the least direct gap by 0.27 eV, and may move the onsets by as much. The absorption at 589 nm could then be much stronger.", "The remaining notes are on the crystal's structure and ground state.", "At its size, the gap in r²SCAN+rVV10 is typically 20 to 40% too narrow, by our tests, and can be under half the real one."]}, "run_times": {"this_property": ["HSE06 single point with band energies (9 atoms, 144 k-points, bands at 3 k-points): 40 s on 16 vCPUs (AMD EPYC).", "r²SCAN+rVV10 single point with independent-particle optics, 2 runs (9 atoms, 144 k-points): 48 s (1 k-point for the optics, 30 empty bands) and 6.4 min (49 empty bands) on 4 vCPUs (AMD EPYC).", "Together these used 40 vCPU-minutes."]}}